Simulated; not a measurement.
{"formula": "CeTh4O10", "space_group": "R-3m", "property": "effective masses", "method": {"name": "r²SCAN without spin–orbit coupling or phonons, as the bare bands' conductivity masses, averaged over each edge's carriers at 300 K", "program": "The DFT code and BoltzTraP2 26.3.1"}, "notes": ["A carrier's mass is the harmonic mean over directions.", "The distance to the next band is the least at one k-point, among the states within 0.1 eV of the edge.", "Values are capped at 50 mₑ. A heavier mass is only rough, and the interpolation's noise can make it far too light.", "In reality an actinide's 5f bands are much changed by spin–orbit coupling and by correlation, which are left out, so the figures for any edge that is made of them are only a rough guide.", "Coordinates of k are in the reciprocal axes of the conventional cell.", "The remaining notes are on the crystal's structure and ground state.", "The gap in r²SCAN is typically 20 to 30% too narrow, by our tests.", "With spin–orbit coupling a gap in r²SCAN is usually too narrow, so it needn't be nearer the real one than the gap without."], "caution": "Some of these results are doubtful; see the notes after them.", "structure": {"cell": {"a": 3.943, "c": 48.167}, "sites": [["Ce", "3a", 0, 0, 0], ["Th", "6c", 0, 0, 0.2004], ["Th", "6c", 0, 0, 0.3988], ["O", "6c", 0, 0, 0.0486], ["O", "6c", 0, 0, 0.1499], ["O", "6c", 0, 0, 0.251], ["O", "6c", 0, 0, 0.349], ["O", "6c", 0, 0, 0.4494]], "relaxed_in": "r²SCAN", "starting_structure": "a calculated one from the Alexandria database"}, "values": {"electron_mass_mₑ": 11, "electron_masses_by_direction_mₑ": {"in the ab plane": 7.4, "along c": "over 50"}, "electron_density_of_states_mass_mₑ": 16, "effective_density_of_conduction_states_at_300_K_per_cm3": 1.6e+21, "conduction_bottom_at": "zone-boundary point k = (0.5, 0, 0.5)", "distance_to_the_next_conduction_band_eV": 0.01, "hole_mass_mₑ": 1.5, "hole_density_of_states_mass_mₑ": 7.0, "effective_density_of_valence_states_at_300_K_per_cm3": 4.6e+20, "valence_top_at": "near k = (0.26, 0, 0.53)", "distance_to_the_next_valence_band_eV": 0.02}, "ground_state": {"method": "r²SCAN", "program": "dft", "energy_above_hull_meV_per_atom": 5, "magnetic_order": "none"}, "notes_on_the_results": {"notes": ["Electrons, whose edge lies at the zone-boundary point k = (0.5, 0, 0.5): 7.37 mₑ in the ab plane and over 53000 along c, with a harmonic mean of 11.0. Their density-of-states mass, with all bands and valleys, is 16.1 mₑ. At the edge's own wavevector, the next band lies 0.07 eV higher. Among the states within 0.1 eV of the edge, that vertical distance falls to about 0.01 eV.", "The conduction band may be cerium's 4f, which r²SCAN misplaces."], "on_the_method": {"known_error": "We have no test on bands as narrow as its electrons', whose masses depend strongly on the functional, and whose real carriers often hop as small polarons."}}, "run_times": {"this_property": ["r²SCAN single point with band energies, 2 runs (15 atoms, 49 k-points): 10 s (bands at 2 k-points) and 18 s (bands at 32 k-points) on 4 vCPUs (Intel Xeon).", "r²SCAN single point with band energies, 5 runs (15 atoms, 49 k-points): from 8 s (bands at 113 k-points) to 23 s (bands at 320 k-points) on 16 vCPUs, summing to 77 s.", "BoltzTraP2, band interpolation and Boltzmann transport (15 atoms, 13 bands, 572 irreducible k-points): 23 s on 4 vCPUs (AMD EPYC).", "Together these used 24 vCPU-minutes."]}}